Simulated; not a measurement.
{"title": "F₂ breaking the Si–Si back bond of (*Si)₂(*SiF)SiF, on Si(100)-(2×1), with one F on each dimer atom", "sort": "cleavage of a back bond", "process": "chemical etching, by neutral molecules or atoms in a vacuum, with no ions, light or solvent", "equation": "(*Si)₂(*SiF)SiF + F₂(g) → (*Si)(*SiF)SiF₂ + *SiF", "notation": "A star marks an atom that is bound to the rest of the solid, a dot a dangling bond, and (g) one molecule or atom in the gas.", "surface": "Si(100)-(2×1), with one F on each dimer atom.", "molecules": ["F₂, fluorine"], "series": [{"series": "A molecule breaks one of a surface atom's bonds (the proton's relay: none; the surface: Si(100)-(2×1), with one F on each dimer atom; the site: 1; the bond: to *Si (a back bond); the atom's end groups: F; the atom's bonds to the solid: 3)", "what_changes": "the etchant", "here": "F₂"}, {"series": "A molecule breaks one of a surface atom's bonds (the etchant: F₂; the proton's relay: none; the surface: Si(100)-(2×1), with one F on each dimer atom; the site: 1; the atom's end groups: F; the atom's bonds to the solid: 3; the kind of bond: one to the solid)", "what_changes": "the bond", "here": "to *Si (a back bond)"}, {"series": "A molecule breaks one of a surface atom's bonds (the etchant: F₂; the proton's relay: none; the surface: Si(100)-(2×1), with one F on each dimer atom; the site: 1; the bond: to *Si (a back bond); the atom's end groups: F; the atom's bonds to the solid: 3)", "what_changes": "the reacting element", "here": "Si"}, {"series": "A molecule breaks one of a surface atom's bonds (the etchant: F₂; the proton's relay: none; the surface: Si(100)-(2×1), with one F on each dimer atom; the site: 1; the atom's end groups: F; the atom's bonds to the solid: 3; the kind of bond: one to the solid)", "what_changes": "the atom's replaced neighbours, and where an atom has unlike bonds the one that breaks", "here": "none, bond to *Si (a back bond)"}, {"series": "A molecule breaks one of a surface atom's bonds (the etchant: F₂; the proton's relay: none; the surface: Si(100)-(2×1), with one F on each dimer atom; the site: 1; the bond: to *Si (a back bond); the atom's end groups: F; the atom's bonds to the solid: 3)", "what_changes": "the O atoms in its back bonds", "here": "0"}, {"series": "A molecule breaks one of a surface atom's bonds (the etchant: F₂; the proton's relay: none; the surface: Si(100)-(2×1), with one F on each dimer atom; the site: 1; the bond: to *Si (a back bond); the atom's end groups: F; the atom's bonds to the solid: 3)", "what_changes": "the dopant", "here": "none"}, {"series": "A molecule breaks one of a surface atom's bonds (the etchant: F₂; the proton's relay: none; the surface: Si(100)-(2×1), with one F on each dimer atom; the site: 1; the bond: to *Si (a back bond); the atom's end groups: F; the atom's bonds to the solid: 3)", "what_changes": "the strain, in %", "here": "0"}, {"series": "A molecule breaks one of a surface atom's bonds (the etchant: F₂; the proton's relay: none; the atom's end groups: F; the atom's bonds to the solid: 3; the kind of bond: one to the solid)", "what_changes": "the surface and its site, and where an atom has unlike bonds the one that breaks", "here": "Si(100)-(2×1), with one F on each dimer atom; site 1; (*Si)₂(*SiF)SiF; bond to *Si (a back bond)"}, {"series": "A molecule breaks one of a surface atom's bonds (the etchant: F₂; the proton's relay: none; the surface: Si(100)-(2×1), with one F on each dimer atom; the site: 1; the atom's end groups at first: F; the kind of bond: one to the solid; the earlier steps' gas: F₂)", "what_changes": "the number of earlier steps on that atom, and where an atom has unlike bonds the one that breaks", "here": "0, (*Si)₂(*SiF)SiF, bond to *Si (a back bond)"}, {"series": "A molecule breaks one of a surface atom's bonds (the etchant: X₂; the proton's relay: none; the surface: Si(100)-(2×1), with one X on each dimer atom; the site: 1; the bond: to *Si (a back bond); the atom's end groups: X; the atom's bonds to the solid: 3)", "what_changes": "the halogen X", "here": "F"}], "method": {"slab": "The slab was cut from the bulk crystal, with 7 atomic layers and an H-capped back. The lowest 2 layers and their H are held. For this record DFT relaxed all but the 32 held atoms of the slab's 80 (Si₅₆H₁₆F₈), in a periodic cell of 10.87 by 10.87 Å at 90° (1.18 nm²) that is 22.5 Å high.", "dft": "Plane-wave PAW DFT in our DFT code, with a cutoff of 570 eV (around which the plane waves fade out), a 2×2 mesh of k-points shifted from Γ by 0.5 and 0.5 of a step, Gaussian smearing of 0.01 eV and a dipole correction. Each gas is one molecule in a box, at the same cutoff. Structures were converged on r²SCAN+rVV10's own forces, to 0.03 eV/Å unless a doubt says otherwise, by our optimiser, in which a learned potential only chooses the next point. Each energy is then a single point with a search for lower electronic states, magnetic ones included. The values in HSE06-D3(BJ), rev-vdW-DF2, RPBE and ωB97M-V are such single points on r²SCAN+rVV10's structures, and not those methods' own minima or saddles. RPBE has no dispersion term, so can put a state that dispersion binds, as it does a large adsorbed molecule, far too high. VASP 6.6.1 repeated r²SCAN+rVV10's single points, with its own PAW datasets and a cutoff of 600 eV.", "search": "Paths were searched with the potential PET-MAD (PET-MAD-S 1.6, learned from r²SCAN without spin), with D3(BJ) added. From 2 choices of reacting atoms it relaxed 80 poses with the bonds half made, tried to climb from 16 of them to saddles, and drove the bonds from 26 other starts, and found 0 paths. A path, or another reaction altogether, may exist. Beside those counts, a second search from 40 new starts, with another learned potential, offered DFT no further path. Paths that begin after some other reaction were refused. That was so for 27 of the first search's tries, so another reaction may come first. Products with no other broken bond were also sought from every side of the bond. In a further try DFT led the etchant to the bond along 1 open line, which PET-MAD had helped to choose. On a line, one of the etchant's atoms was held near points 0.2 Å apart while the rest relaxed roughly, and was then let go. Saddles were sought freely from the humps of any line that ended as asked. Of 1 start, none gave the step's new bonds with no other change, and 1 took the etchant to another atom or bond.", "zero_point_terms": "They are harmonic, from the vibrations of 11 atoms at and around the reacting bonds, with all the others held.", "warnings": "The optimiser's points go through the program's interface for dynamics, which can warn of a trajectory's energy whenever the search jumps to an unrelated structure. A real change of electronic state at a given structure shows against its single point, and is then listed as a doubt."}, "known_errors": ["Where 17 saddles from the same search were set against experiments, mostly for small molecules on silicon and metals, r²SCAN+rVV10's energy from the gas was off by 0.38 eV on average (70% of their mean size), and too low in 16. Against seven measured activation energies of eliminations from silanes, halodisilanes and germanes in the gas, r²SCAN+rVV10 with zero-point terms was off by 0.18 eV on average (8%), and missed our mark on the changes between like reactions (0.28 eV off, or about 100% of their mean size). On those molecules ωB97M-V (7%) and CCSD(T) (5%) met our marks. The highest step of one atom's removal didn't predict the measured activation energies of eight whole etches of Si and SiO₂, and missed our mark. Three of those, all by halogens or their atoms, had a stage for which no path to a stable product was found, and the other five were off by 0.8 eV on average (about 80%).", "In a random 44 steps with a whole barrier, a harder search from another seed moved that by a mean 0.04 eV (3%), and lowered no highest saddle by over 0.05 eV, but in two it found only a barrier 0.3 or 0.5 eV (5 or 48%) higher. Of eight with a partial or stray path, it lowered one by 1.05 eV (75% of those barriers' mean). Of 11 with no barrier, it gave a saddle in one. ", "Energies are electronic ones, extrapolated to no smearing, with no zero-point, thermal or entropy terms and no spin–orbit coupling. They hold for this slab and coverage, and the slab's size wasn't varied for this case."], "doubts": ["In this step both of the molecule's halves form new bonds. A step in which one atom is taken and the rest escapes as a radical wasn't searched, and may be easier."], "reacting_bonds": {"mechanism_searched": "The reacting Si atom gains F, and the Si atom from which it parts gains F.", "where_the_product's_search_began": "directly", "bonds_to_form": ["Si49–F81", "Si41–F82"], "bonds_to_break": ["F81–F82", "Si49–Si41"]}, "outcome": "No path for this step was found, so the barrier is unknown. The search ended thus: “The search with the potential found no path.” The product is the lowest that a separate search with the potential found, relaxed by DFT. But a freer search for the etchant's first reaction there, which has a record of its own, did find a path on which this bond parts.", "values": [{"quantity": "barrier", "definition": "No path was found.", "eV": null}, {"quantity": "reaction energy", "definition": "The energy of the surface after the step less that of the reactants apart. It's negative where the step releases energy.", "eV": {"r²SCAN+rVV10": -7.22, "HSE06-D3(BJ)": -6.89, "rev-vdW-DF2": -6.79, "RPBE": -6.09, "ωB97M-V": -7.31, "r²SCAN+rVV10 in VASP": -7.2}, "agreement": "The slab's 4 methods with dispersion agree on the sign, and span 0.52 eV, or 7% of r²SCAN+rVV10's value. RPBE, without dispersion, has the same sign as r²SCAN+rVV10.", "zero_point_term_to_add_eV": {"r²SCAN+rVV10": 0.08}}], "states": {"about": "All of these are r²SCAN+rVV10's, unless a key names another method. An atom's number is its place in the cell, and a bonded neighbour is any atom within about 1.3 times the sum of the covalent radii, which at a saddle can be a mere contact. Energies count from the surface before the step, with any arriving gas far away. Bader's charges are left out where their basins were doubtful, and on a slab with covalent bonds between like atoms, where their signs can mislead. Löwdin's are on another scale, and are too positive by the electrons that their orbitals miss, as their mean shows. A slab's gap and edges are those of the whole thin slab at its k-points, surface states and underside included, so they aren't the material's own. Those points omit Γ, so they can overstate even the slab's gap, and serve only to compare states. Where a molecule has no bound empty level, its LUMO is a state of its box. The dipole is the whole cell's, and is positive where its positive end is on top.", "in_order": [{"state": "the surface before the step", "is": "a minimum", "lengths_Å": {"Si49–Si41": 2.35}, "bonded_neighbours_Å": {"Si41": "Si49 2.35, Si50 2.35, Si37 2.36, Si34 2.37", "Si49": "F73 1.60, Si41 2.35, Si48 2.35, Si52 2.42"}, "loewdin_charges_e": {"Si41": -0.06, "Si49": 0.69, "mean of all atoms": 0.04}, "gap_eV": {"r²SCAN+rVV10": 1.42, "HSE06-D3(BJ)": 1.88}, "band_edges_from_the_vacuum_eV": {"r²SCAN+rVV10": {"highest_filled": -6.74, "lowest_empty": -5.32}, "HSE06-D3(BJ)": {"highest_filled": -7.12, "lowest_empty": -5.24}}, "dipole_e_Å": -1.01}, {"state": "the arriving gas", "is": "a molecule of F₂", "lengths_Å": {"F81–F82": 1.4}, "bonded_neighbours_Å": {"F81": "F82 1.40", "F82": "F81 1.40"}, "loewdin_charges_e": {"F81": 0.02, "F82": 0.02, "mean of all atoms": 0.02}, "homo_lumo_gap_eV": {"r²SCAN+rVV10": 4.73, "HSE06-D3(BJ)": 7.19}}, {"state": "the surface after the step", "is": "a minimum", "energy_eV": -7.22, "lengths_Å": {"Si49–F81": 1.58, "Si41–F82": 1.63, "F81–F82": 2.46, "Si49–Si41": 3.81}, "bonded_neighbours_Å": {"Si41": "F82 1.63, Si34 2.33, Si50 2.34, Si37 2.35", "Si49": "F81 1.58, F73 1.61, Si52 2.40, Si48 2.42", "F81": "Si49 1.58", "F82": "Si41 1.63"}, "loewdin_charges_e": {"Si41": 0.6, "Si49": 1.23, "F81": -0.45, "F82": -0.46, "mean of all atoms": 0.05}, "gap_eV": {"r²SCAN+rVV10": 1.62, "HSE06-D3(BJ)": 2.07}, "band_edges_from_the_vacuum_eV": {"r²SCAN+rVV10": {"highest_filled": -6.87, "lowest_empty": -5.26}, "HSE06-D3(BJ)": {"highest_filled": -7.26, "lowest_empty": -5.19}}, "dipole_e_Å": -1.08}]}, "structures": {"about": "Positions in Å of the reacting groups and the atoms that hold them, with the vacuum along +z. The minima and saddles are r²SCAN+rVV10's. The slab is periodic in its plane, so two bonded atoms may be printed a cell apart.", "the surface before the step": "Si34 2.72 8.15 12.46; Si37 5.44 5.44 12.26; Si41 4.13 6.74 13.73; Si48 1.41 4.02 13.73; Si49 3.22 4.93 14.93; Si50 5.94 7.65 14.93; Si52 4.93 3.22 14.93; F73 2.83 5.32 16.43", "the surface after the step": "Si34 2.72 8.25 12.34; Si37 5.40 5.43 12.26; Si41 4.20 6.95 13.58; Si48 1.41 3.91 13.91; Si49 3.00 4.03 15.72; Si50 5.96 7.70 14.93; Si52 5.07 3.04 15.03; F73 2.58 2.78 16.64; F81 3.00 5.20 16.79; F82 3.12 6.18 14.53"}, "run_times": ["search for the step's paths with the learned potential PET-MAD and D3(BJ), 2 runs (82 atoms): 388 to 5,156 s each on 16 vCPUs (AMD EPYC).", "starts for a second search with the learned potential PET-MAD and D3(BJ), 2 runs (82 atoms): 135 to 364 s each on 8 vCPUs (AMD EPYC, Intel Xeon).", "searches for saddles and their ends with a learned potential, and not DFT, 2 runs (82 atoms): 30 to 147 s each on one shared H100.", "search for the lowest product with the learned potential PET-MAD and D3(BJ) (82 atoms): 254 s on 16 vCPUs (AMD EPYC).", "r²SCAN+rVV10 relaxation in our DFT code, with the learned potential PET-MAD choosing the steps, 7 runs (80 to 82 atoms): 30 to 99 s each on 16 vCPUs (AMD EPYC).", "r²SCAN+rVV10 single point in our DFT code, with a search for lower electronic states, 16 runs (80 to 82 atoms): 48 to 311 s each on 16 vCPUs (AMD EPYC, Intel Xeon, Intel Xeon 6975P-C).", "r²SCAN+rVV10 relaxation of a molecule in our DFT code, with the learned potential PET-MAD choosing the steps (2 atoms): 16 s on 8 vCPUs (AMD EPYC).", "r²SCAN+rVV10 single point of a molecule in our DFT code, with a search for lower electronic states (2 atoms): 18 s on 8 vCPUs (AMD EPYC).", "rev-vdW-DF2 single point of a molecule in our DFT code, with a search for lower electronic states (2 atoms): 8 s on 8 vCPUs (AMD EPYC).", "RPBE single point of a molecule in our DFT code, with a search for lower electronic states (2 atoms): 5 s on 8 vCPUs (AMD EPYC).", "HSE06-D3(BJ) single point of a molecule in our DFT code, with a search for lower electronic states (2 atoms): 14 s on 8 vCPUs (AMD EPYC).", "ωB97M-V single point of a molecule in our DFT code, with a search for lower electronic states (2 atoms): 33 s on 8 vCPUs (AMD EPYC).", "rev-vdW-DF2 single point in our DFT code, with a search for lower electronic states, 3 runs (80 to 82 atoms): 30 to 54 s each on 16 vCPUs (AMD EPYC).", "RPBE single point in our DFT code, with a search for lower electronic states, 3 runs (80 to 82 atoms): 25 to 35 s each on 16 vCPUs (AMD EPYC).", "HSE06-D3(BJ) single point in our DFT code, with a search for lower electronic states (80 atoms): 17 s on one H100.", "ωB97M-V single point in our DFT code, with a search for lower electronic states, 2 runs (80 to 82 atoms): 37 to 40 s each on one H200.", "HSE06-D3(BJ) single point in our DFT code, with a search for lower electronic states, 2 runs (80 to 82 atoms): 14 s each on one H200.", "r²SCAN+rVV10 force constants by finite differences in our DFT code, 9 runs (80 to 82 atoms): 433 to 3,152 s each on 16 vCPUs (AMD EPYC 9755, Intel Xeon 6975P-C).", "r²SCAN+rVV10 force constants by finite differences in our DFT code (2 atoms): 20 s on 8 vCPUs (AMD EPYC).", "r²SCAN+rVV10 search for saddles and their ends in our DFT code, with the learned potential PET-MAD choosing the steps, 3 runs (82 atoms): 860 to 3,604 s each on 16 vCPUs (AMD EPYC).", "rev-vdW-DF2 single points on 2 structures in our DFT code, with a search for lower electronic states (82 atoms): 105 s on 16 vCPUs (AMD EPYC).", "RPBE single points on 2 structures in our DFT code, with a search for lower electronic states (82 atoms): 94 s on 16 vCPUs (AMD EPYC).", "HSE06-D3(BJ) single points on 2 structures in our DFT code, with a search for lower electronic states (82 atoms): 26 s on one H200.", "rev-vdW-DF2 single points on 3 structures in our DFT code, with a search for lower electronic states (82 atoms): 609 s on 16 vCPUs (Intel Xeon 6975P-C).", "RPBE single points on 3 structures in our DFT code, with a search for lower electronic states (82 atoms): 603 s on 16 vCPUs (Intel Xeon).", "HSE06-D3(BJ) single points on 3 structures in our DFT code, with a search for lower electronic states (82 atoms): 1,072 s on 16 vCPUs (AMD EPYC).", "search for open lines to the bond with the learned potential PET-MAD and D3(BJ) (82 atoms): 372 s on 16 vCPUs (Intel Xeon).", "r²SCAN+rVV10 search for a direct attack in our DFT code, with the learned potential PET-MAD choosing the steps (82 atoms): 230 s on 16 vCPUs (AMD EPYC).", "search for an intact product with the learned potential PET-MAD and D3(BJ) (82 atoms): 200 s on 16 vCPUs (Intel Xeon)."]}